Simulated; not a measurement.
{"formula": "Ba2Y2O5", "space_group": "C2/m", "property": "surface energy and band edges", "of": {"face": "(1 0 0)", "termination": "O, with Ba at 0.27 Å beneath it as cut"}, "method": {"name": "r²SCAN on a slab, with HSE06 for the band edges that are marked so", "program": "dft", "known_error": "In our tests on ten faces, ionisation energies were on average 0.4 eV off in HSE06 and 0.8 in r²SCAN, and up to 1.1 and 1.7 too low (MgO), and seven faces' affinities 0.3 and 0.4 eV off on average, and up to 0.9 and 1.2; the surface energy is untested."}, "notes": ["The cut breaks 6.6 Ba–O (2.66 Å) and 6.6 Y–O (2.38 Å) bonds per nm², for the two new faces together.", "The slab is bare and stoichiometric. A learned potential (PET-OMat) chose its cut and starting positions, from which r²SCAN relaxed it, with its middle held. A reconstruction may have been missed.", "The remaining notes are on the crystal's structure and ground state.", "The gap in r²SCAN is typically 20 to 30% too narrow, by our tests."], "caution": "The crystal's structure or ground state is in some doubt; see the notes after the results.", "values": {"surface_energy_J_per_m2": 0.57, "ionisation_energy_eV": 3.52, "electron_affinity_eV": 0.18, "ionisation_energy_hse06_eV": 4.14, "electron_affinity_hse06_eV": -0.21, "tensile_surface_stress_averaged_over_directions_N_per_m": 1.8, "outer_atoms_move_out_from_slab_middle_A": {"O": -0.16}}, "structure": {"cell": {"a": 12.346, "b": 4.299, "c": 7.082, "beta": 123.71}, "sites": [["Ba", "4i", 0.3702, 0, 0.0214], ["Y", "4i", 0.1125, 0, 0.4132], ["O", "2a", 0, 0, 0], ["O", "4i", 0.1133, 0, 0.7265], ["O", "4i", 0.3442, 0, 0.6188]], "relaxed_in": "r²SCAN", "starting_structure": "a calculated one from the Alexandria database", "slab": {"atoms": 36, "thickness_A": 20.5, "surface_cell": {"a": 4.3, "b": 7.08, "gamma": 90.0}}}, "ground_state": {"method": "r²SCAN", "program": "dft", "energy_above_hull_meV_per_atom": 56, "magnetic_order": "none"}, "notes_on_the_results": {"notes": ["The remaining notes are on the crystal's structure and ground state.", "Another structure of this formula, one built by analogy in space group Pbam, lies 5 meV per atom below the crystal."]}, "run_times": {"this_property": ["The learned potential PET-OMat, first guess at the structure, which DFT may not use (9 atoms): 13 s on 4 vCPUs (AMD EPYC).", "The learned potential PET-OMat, screening and relaxations of candidate slabs, 3 runs (at most 128 atoms): from 25 s (1 face) to 4.2 min (15 faces) on 16 vCPUs, summing to 5.8 min.", "r²SCAN relaxation in a fixed cell (27 atoms, 12 k-points, cell with vacuum, 6 steps): 22 s on 4 vCPUs (AMD EPYC 9R45).", "r²SCAN single point, 3 runs: from 6 s (9 atoms, 75 k-points) to 42 s (18 atoms, 50 k-points) on 4 vCPUs (Intel Xeon), summing to 84 s.", "r²SCAN relaxation in a fixed cell, 4 runs (cell with vacuum): from 19 s (45 atoms, 6 k-points, 5 steps) to 76 s (72 atoms, 8 k-points, 7 steps) on 16 vCPUs (AMD EPYC), summing to 2.5 min.", "r²SCAN relaxation in a fixed cell (54 atoms, 8 k-points, cell with vacuum, 9 steps): 3.5 min on 4 vCPUs (Intel Xeon Platinum 8124M).", "r²SCAN single point, 4 runs (cell with vacuum): from 12 s (45 atoms, 6 k-points) to 28 s (72 atoms, 10 k-points) on 16 vCPUs (AMD EPYC), summing to 76 s.", "r²SCAN single point, 5 runs: from 7 s (9 atoms, 72 k-points) to 81 s (54 atoms, 10 k-points, cell with vacuum) on 4 vCPUs, summing to 3.0 min.", "r²SCAN single point with band energies, 3 runs (cell with vacuum): from 33 s (36 atoms, 15 k-points, bands at 26 k-points) to 77 s (72 atoms, 10 k-points, bands at 21 k-points) on 16 vCPUs (AMD EPYC), summing to 2.8 min.", "r²SCAN single point with band energies, 2 runs (9 atoms, bands at 1 k-point): 7 s (36 k-points) and 8 s (45 k-points) on 4 vCPUs (AMD EPYC).", "HSE06 single point with band energies (9 atoms, 36 k-points, bands at 3 k-points): 7 s on 16 vCPUs (AMD EPYC 9R45).", "HSE06 single point, 3 runs (cell with vacuum): from 22 s (27 atoms, 6 k-points) to 62 s (45 atoms, 4 k-points) on 16 vCPUs (AMD EPYC), summing to 2.1 min.", "Together these used 4.5 vCPU-hours.", "These runs were for 3 cuts of its faces together."]}}